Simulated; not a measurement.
{"formula": "Ca3Ni8Ga", "space_group": "R3m", "property": "Bader charges", "method": {"name": "r²SCAN, with Bader's analysis of the density", "program": "our DFT code", "known_error": "In our tests on over 100 crystals, our DFT code's and VASP's mean charges of an element differed by 0.01 e in the median, and by about 0.3 e at most, in perchlorates, where our DFT code's match a calculation with all the electrons."}, "notes": ["Sites are numbered by element in the order of the structure's list, and are given only where an element's atoms differ by 0.05 e or more.", "A Bader charge is not an oxidation state: in a salt it's usually smaller, and in an alloy it also counts how the atoms share the space.", "Our own script averages the atoms' charges, and gives any maximum of the density on a bond between two like atoms of a non-metal or metalloid to those atoms.", "Electrons between the atoms, as in an electride, count as an atom's unless the density has a maximum there."], "caution": "The crystal's structure or ground state is in some doubt; see the notes after the results.", "structure": {"cell": {"a": 4.936, "c": 24.211}, "sites": [["Ca", "3a", 0, 0, 0], ["Ca", "3a", 0, 0, 0.1275], ["Ca", "3a", 0, 0, 0.5072], ["Ni", "3a", 0, 0, 0.3143], ["Ni", "3a", 0, 0, 0.8149], ["Ni", "9b", 0.1655, 0.8345, 0.9013], ["Ni", "9b", 0.1701, 0.8299, 0.3953], ["Ga", "3a", 0, 0, 0.63]], "relaxed_in": "r²SCAN", "starting_structure": "a calculated one from the Alexandria database"}, "values": {"mean_charges_e": {"Ca": 1.25, "Ni": -0.48, "Ga": 0.11}, "charges_of_unlike_sites_e": {"Ni1": -0.35, "Ni2": -0.61, "Ni3": -0.45, "Ni4": -0.51}, "mean_basin_volumes_Å3": {"Ca": 12.0, "Ni": 14.8, "Ga": 16.2}}, "ground_state": {"method": "r²SCAN", "program": "our DFT code", "energy_above_hull_meV_per_atom": 67, "magnetic_order": "ferromagnetic", "kind_of_order_is_decided_in_this_method": false}, "notes_on_the_results": {"notes": ["The remaining notes are on the crystal's structure and ground state.", "The magnetic order is undecided, since the lowest states are too close to rank with confidence. DFT often gives a metal weak moments that the real one lacks, so this one's may not be real."]}, "run_times": {"this_property": ["Our DFT code, r²SCAN single point with Bader charges (12 atoms, 512 k-points, spin-polarised): 1.7 min on 16 vCPUs (Intel Xeon)."]}}